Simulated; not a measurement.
{"formula": "GdRhBr6", "space_group": "C2", "property": "effective masses", "method": {"name": "r²SCAN+rVV10 without spin–orbit coupling or phonons, as the bare bands' conductivity masses, averaged over each edge's carriers at 300 K", "program": "The DFT code and BoltzTraP2 26.3.1", "known_error": "We have no test on magnets, whose masses depend strongly on the functional."}, "notes": ["The layers lie in the ab plane.", "A carrier's mass is the harmonic mean over directions.", "The distance to the next band is the least at one k-point, among the states within 0.1 eV of the edge.", "A density-of-states mass is that of one band with both spins which would hold as many carriers.", "Spin–orbit coupling on its heavy atoms can change the masses markedly.", "The moments are held in their order, which a real crystal may have lost at 300 K. Another order, even of nearly the same energy, can halve or double a heavy mass.", "Coordinates of k are in the reciprocal axes of the conventional cell.", "The remaining notes are on the crystal's structure and ground state.", "The gap of a halide in r²SCAN+rVV10 is typically 25 to 35% too narrow, by our tests.", "r²SCAN+rVV10 can choose the wrong magnetic order, or give one to a crystal that really has none."], "caution": "Some of these results are doubtful; see the notes after them.", "values": {"electron_mass_mₑ": 2.1, "electron_masses_by_direction_mₑ": {"at 7° from [101]": 0.9, "along b": 3.7, "at 7° from [10−1]": 14}, "electron_mass_within_layers_mₑ": 3.4, "electron_density_of_states_mass_mₑ": 3.3, "effective_density_of_conduction_states_at_300_K_per_cm3": 1.5e+20, "conduction_bottom_at": "zone-boundary point k = (0, 1, 0.5)", "distance_to_the_next_conduction_band_of_its_spin_eV": 0.14, "distance_to_the_conduction_bottom_of_the_other_spin_eV": 0.02, "hole_mass_mₑ": 2.4, "hole_masses_by_direction_mₑ": {"at 16° from the normal to the ab plane": 1.4, "at 16° from a": 2.1, "along b": 24}, "hole_mass_within_layers_mₑ": 3.7, "hole_density_of_states_mass_mₑ": 3.3, "effective_density_of_valence_states_at_300_K_per_cm3": 1.5e+20, "valence_top_at": "near k = (0.5, 0, −0.5)", "distance_to_the_next_valence_band_of_its_spin_eV": 0.22, "distance_to_the_valence_top_of_the_other_spin_eV": 0.03}, "structure": {"cell": {"a": 6.66, "b": 11.496, "c": 6.605, "beta": 109.35}, "sites": [["Gd", "2a", 0, 0, 0], ["Rh", "2a", 0, 0.6677, 0], ["Br", "4c", 0.2246, 0.6727, 0.7618], ["Br", "4c", 0.2355, 0.8157, 0.2471], ["Br", "4c", 0.223, 0.5144, 0.2435]], "relaxed_in": "r²SCAN+rVV10", "starting_structure": "a calculated one from the Open Quantum Materials Database"}, "ground_state": {"method": "r²SCAN+rVV10", "program": "dft", "energy_above_hull_meV_per_atom": 48, "magnetic_order": "ferromagnetic", "kind_of_order_is_decided_in_this_method": false}, "notes_on_the_results": {"notes": ["The gap of these bands, 1.66 eV, is well under HSE06's, 2.77, but HSE06 can overstate the gaps of such compounds, so either may be the nearer.", "The remaining notes are on the crystal's structure and ground state.", "The magnetic order is undecided, since the lowest states are too close to rank with confidence."]}, "run_times": {"this_property": ["r²SCAN+rVV10 single point with band energies, 6 runs (8 atoms, 192 k-points, spin-polarised): from 8 s (bands at 1 k-point) to 62 s (bands at 320 k-points) on 16 vCPUs, summing to 2.5 min.", "BoltzTraP2, band interpolation and Boltzmann transport (8 atoms, 10 bands, 594 irreducible k-points): 9 s on 4 vCPUs (AMD EPYC).", "Together these used 40 vCPU-minutes."]}}